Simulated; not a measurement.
{"formula": "Rb2Ti(PO4)2", "space_group": "P-3", "property": "relaxed structure and formation energy", "method": {"name": "r²SCAN", "program": "dft", "known_error": "On oxides and halides in our tests, it missed measured formation enthalpies by 0.07 eV per atom and volumes by 1% on average. Its competing phases and elements may have used any of our builds. Put on one zero, their energies agreed within 0.13 meV per atom in nine of ten, but about one magnetic run in fifty ended in another state."}, "notes": ["A learned potential took the relaxation's first steps, and DFT finished it. No distortion of lower symmetry was looked for, except any that an order of spins or orbitals brings, so the crystal may be unstable against one.", "The hull is built from a list of measured and predicted phases of these elements, in the same method. Most of those were relaxed by a learned potential and then loosely by DFT, which in a few left the potential's cell as it was.", "In our tests the cohesive energies of 22 transition metals missed by 0.4 eV per atom on average, and a compound carries its elements' errors in proportion.", "A label such as O1 counts that element's sites, in the structure's order.", "The formation energy is relative to bcc Rb, ω-Ti (lower in r²SCAN than its usual form), black P (measured enthalpies usually start from red P or else from white P, which lies higher) and O₂ molecules.", "Our list of phases has no other structure of this formula, so none was compared.", "In a wide-gap oxide of Ti, V, Nb, Ta, Mo or W, the gap in r²SCAN is typically 0 to 15% below the measured edge of absorption, by our tests."], "structure": {"cell": {"a": 5.114, "c": 9.168}, "sites": [["Rb", "2d", "1/3", "2/3", 0.3479], ["Ti", "1a", 0, 0, 0], ["P", "2d", "1/3", "2/3", 0.8222], ["O", "2d", "1/3", "2/3", 0.6568], ["O", "6g", 0.0988, 0.3496, 0.8782]], "relaxed_in": "r²SCAN", "before_relaxation": {"source": "a calculated one, made by putting other elements into a structure from the Materials Project or the Crystallography Open Database and relaxing it with the learned potential PET-OMat", "space_group": "P-3", "cell": {"a": 5.219, "c": 9.154}, "sites": [["Rb", "2d", "1/3", "2/3", 0.3447], ["Ti", "1a", 0, 0, 0], ["P", "2d", "1/3", "2/3", 0.8203], ["O", "2d", "1/3", "2/3", 0.6534], ["O", "6g", 0.1138, 0.3492, 0.8768]]}}, "values": {"formation_energy_eV_per_atom": -2.691, "energy_above_hull_meV_per_atom": 1, "cohesive_energy_eV_per_atom": 5.44, "band_gap_eV": 3.28, "gap_is_direct": true, "least_direct_gap_eV": 3.28, "density_g_per_cm3": 3.27, "volume_Å3_per_atom": 15.98, "magnetic_order": "none", "dimensions_of_bonding": 3, "is_polar": false, "nearest_neighbours_Å": {"P–O": 1.52, "Ti–O": 1.95, "Rb–O": 2.83}, "neighbours": {"Rb": "7 O (1 at 2.83, 3 at 2.95 and 3 at 3.00 Å) [3 more O at 3.60 Å]", "Ti": "6 O at 1.95 Å [TiO₆ octahedron]", "P": "4 O (1 at 1.52 and 3 at 1.55 Å)", "O1": "1 P at 1.52 Å and 4 Rb (1 at 2.83 and 3 at 2.95 Å)", "O2": "1 P at 1.55 Å, 1 Ti at 1.95 Å (P–O–Ti 150°) and 1 Rb at 3.00 Å"}, "shortest_distances_of_other_pairs_Å": {"Rb–P": 3.34}, "lowest_mixture_of_other_formulas": [{"formula": "RbTiO(PO4)", "space_group": "Pna2_1", "share_of_atoms": 0.615, "formation_energy_eV_per_atom": -2.846}, {"formula": "RbPO3", "space_group": "P2_1/c", "share_of_atoms": 0.385, "formation_energy_eV_per_atom": -2.446, "structure_is_from": "the Materials Project"}], "energy_above_that_mixture_meV_per_atom": 1}, "notes_on_the_results": {"notes": ["Through its 6 O, Ti shares corners with 6 P. Through its 4 O, P shares corners with 3 Ti. That count leaves out Rb.", "The relaxed crystal is itself among the listed phases, one from OQMD.", "No moments survive from a start with parallel spins.", "The band gap is direct, at A. The conduction bands are as low at Γ, to within 0.01 eV."]}, "run_times": {"relaxation_and_ground_state": ["The learned potential PET-MAD, first guess at the structure, which DFT may not use (13 atoms): 11 s on 4 vCPUs (Intel Xeon).", "r²SCAN single point, 2 runs (13 atoms): 13 s (48 k-points, spin-polarised) and 18 s (243 k-points) on 4 vCPUs (Intel Xeon).", "r²SCAN relaxation (13 atoms, 48 k-points, 6 steps): 14 s on 4 vCPUs (Intel Xeon).", "r²SCAN single point with band energies, 2 runs (13 atoms, 48 k-points): 10 s (bands at 7 k-points) and 21 s (bands at 73 k-points) on 4 vCPUs (Intel Xeon).", "Together these used 5.8 vCPU-minutes."]}}